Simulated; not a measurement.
{"formula": "MgHgZn2S4", "space_group": "I-42m", "property": "phonon spectrum", "method": {"name": "harmonic phonons by finite displacements in r²SCAN", "program": "The DFT code for the forces and phonopy 4.13 for the interpolation, with our own scripts for the force constants and sums", "known_error": "In our tests of r²SCAN on insulators without moments, the highest optical frequency at Γ, without any longitudinal shift, was typically 1.3% from the measured one (91 crystals) and the entropy at 298 K 1.2% (62), with nine in ten within about 6 and 4%, but one soft polar mode was 30% too low."}, "notes": ["The force constants are from frozen waves at 4 distinct wavevectors, on a superlattice that is at least 11 Å across.", "The LO–TO splitting is from Born charges and ε∞ found by perturbation theory with r²SCAN.", "The optical frequencies at Γ are without the shift of the longitudinal modes.", "The sums over the modes are given whether or not the crystal survives to each temperature, and leave out anharmonicity and thermal expansion.", "An instability between the calculated wavevectors could be missed, as could a weak one to a uniform strain.", "The Debye temperature is that of a Debye spectrum with the same mean frequency, and can lie far from the usual one, which rests on the sound waves.", "The dispersion's lines are in the reciprocal axes of the conventional cell, and run from Γ up to the wave that doubles the primitive cell. A point with * is interpolated, which is least sure for the lowest branches, and can make a real mode imaginary. At ζ = 0 the longitudinal modes have their shift for that direction.", "Wavevectors q are in the reciprocal axes of the conventional cell.", "The values leave out spin–orbit coupling.", "The remaining notes are on the crystal's structure and ground state.", "The gap in r²SCAN is typically 20 to 30% too narrow, by our tests."], "structure": {"cell": {"a": 5.544, "c": 11.337}, "sites": [["Mg", "2a", 0, 0, 0], ["Hg", "2b", 0, 0, 0.5], ["Zn", "4d", 0, 0.5, 0.25], ["S", "8i", 0.2406, 0.2406, 0.1358]], "relaxed_in": "r²SCAN", "starting_structure": "a calculated one from the Alexandria database"}, "values": {"has_imaginary_modes": false, "highest_frequency_cm-1": 400, "optical_frequencies_at_gamma_cm-1": [53, 53, 69, 97, 122, 122, 186, 186, 222, 258, 258, 263, 276, 284, 284, 291, 301, 307, 343, 343, 375], "highest_longitudinal_frequency_at_gamma_cm-1": 400, "frequencies_at_zone_boundary_cm-1": {"q = (0, 0, 1)": [34, 34, 49, 68, 68, 90, 104, 104, 134, 168, 203, 203, 263, 263, 274, 274, 283, 284, 298, 304, 317, 345, 345, 396], "q = (1/2, 1/2, 0)": [37, 37, 42, 64, 69, 80, 105, 107, 157, 174, 190, 210, 246, 258, 269, 272, 272, 284, 307, 307, 313, 346, 347, 379], "q = (1/2, 0, 1/2)": [41, 43, 46, 81, 94, 98, 105, 108, 129, 178, 195, 200, 252, 266, 269, 272, 279, 292, 294, 312, 316, 356, 358, 371]}, "dispersion_cm-1": {"(ζ, 0, 0)": {"ζ = 0": [0, 0, 0, 53, 55, 69, 97, 122, 124, 186, 190, 222, 258, 263, 276, 277, 284, 291, 301, 304, 307, 343, 372, 375], "ζ = 1/4*": [32, 34, 44, 67, 72, 76, 94, 120, 121, 185, 190, 216, 256, 263, 265, 281, 283, 292, 294, 308, 314, 349, 369, 370], "ζ = 1/2*": [41, 43, 44, 82, 90, 99, 104, 110, 126, 182, 188, 205, 256, 261, 266, 274, 284, 287, 293, 314, 315, 355, 363, 368], "ζ = 3/4*": [39, 40, 47, 80, 84, 92, 95, 108, 141, 170, 195, 204, 261, 265, 270, 270, 284, 289, 290, 309, 315, 347, 354, 385], "ζ = 1": [34, 34, 49, 68, 68, 90, 104, 104, 134, 168, 203, 203, 263, 263, 274, 274, 283, 284, 298, 304, 317, 345, 345, 396]}, "(ζ, ζ, 0)": {"ζ = 0": [0, 0, 0, 53, 55, 69, 97, 122, 124, 186, 190, 222, 258, 263, 276, 277, 284, 291, 301, 304, 307, 343, 372, 375], "ζ = 1/8*": [21, 29, 40, 55, 66, 72, 95, 119, 124, 184, 191, 219, 256, 261, 270, 281, 285, 291, 300, 303, 312, 343, 370, 374], "ζ = 1/4*": [34, 43, 46, 60, 84, 91, 103, 106, 124, 183, 190, 214, 251, 258, 268, 277, 286, 288, 301, 306, 314, 345, 367, 371], "ζ = 3/8*": [37, 41, 44, 65, 80, 86, 98, 111, 141, 183, 187, 211, 247, 257, 271, 273, 276, 285, 307, 307, 312, 345, 355, 376], "ζ = 1/2": [37, 37, 42, 64, 69, 80, 105, 107, 157, 174, 190, 210, 246, 258, 269, 272, 272, 284, 307, 307, 313, 346, 347, 379]}, "(0, 0, ζ)": {"ζ = 0": [0, 0, 0, 53, 53, 73, 97, 122, 122, 186, 186, 226, 258, 258, 276, 284, 284, 291, 301, 302, 307, 343, 343, 400], "ζ = 1/4*": [17, 17, 32, 53, 53, 75, 96, 120, 120, 188, 188, 220, 258, 258, 278, 282, 282, 289, 301, 302, 309, 343, 343, 399], "ζ = 1/2*": [30, 30, 49, 57, 57, 90, 94, 114, 114, 195, 195, 203, 260, 260, 279, 279, 281, 286, 300, 303, 313, 344, 344, 398], "ζ = 3/4*": [34, 34, 50, 64, 64, 91, 107, 107, 117, 182, 201, 201, 262, 262, 275, 275, 283, 284, 299, 304, 316, 345, 345, 396], "ζ = 1": [34, 34, 49, 68, 68, 90, 104, 104, 134, 168, 203, 203, 263, 263, 274, 274, 283, 284, 298, 304, 317, 345, 345, 396]}}, "density_of_states": {"bin_width_cm-1": 20, "percent_of_modes": [0, 5, 8, 5, 9, 7, 2, 1, 1, 7, 4, 0, 6, 12, 11, 9, 0, 8, 4, 1]}, "mean_frequency_cm-1": 205, "mean_frequency_by_element_cm-1": {"Mg": 265, "Hg": 60, "Zn": 143, "S": 257}, "debye_temperature_of_the_mean_frequency_K": 393, "widest_gap_cm-1": 25, "branch_groups": [{"branches": 9, "range_cm-1": [0, 160], "kinetic_energy_percent": {"Zn": 44, "Hg": 31, "S": 19}}, {"branches": 3, "range_cm-1": [168, 226], "kinetic_energy_percent": {"S": 36, "Zn": 35, "Mg": 25}}, {"branches": 9, "range_cm-1": [246, 318], "kinetic_energy_percent": {"S": 86, "Zn": 11}}, {"branches": 3, "range_cm-1": [343, 400], "kinetic_energy_percent": {"Mg": 50, "S": 49}}], "zero_point_energy_meV_per_atom": 38.1, "vibrational_free_energy_meV_per_atom": {"50 K": 37, "100 K": 33, "200 K": 15, "298 K": -13, "600 K": -141, "1000 K": -370}, "vibrational_entropy_J_per_K_mol_atoms": {"50 K": 4.7, "100 K": 11.4, "200 K": 23.2, "298 K": 31.8, "600 K": 48.3, "1000 K": 60.8}, "isochoric_heat_capacity_J_per_K_mol_atoms": {"50 K": 6.8, "100 K": 13.2, "200 K": 20.3, "298 K": 22.6, "600 K": 24.3, "1000 K": 24.7}, "isochoric_specific_heat_at_298_K_J_per_g_K": 0.373, "mean_on_site_force_constant_N_per_m": {"Mg": 117, "Hg": 77, "Zn": 101, "S": 137}, "rms_displacement_along_one_axis_at_298_K_Å": {"Mg": 0.109, "Hg": 0.139, "Zn": 0.112, "S": 0.101}, "rms_displacement_along_one_axis_at_0_K_Å": {"Mg": 0.059, "Hg": 0.043, "Zn": 0.049, "S": 0.051}, "rms_displacement_by_axis_at_298_K_Å": {"Mg": {"c": 0.105, "perpendicular to c": 0.112}, "Hg": {"c": 0.13, "perpendicular to c": 0.144}, "Zn": {"c": 0.111, "perpendicular to c": 0.112}, "S": {"c": 0.1, "perpendicular to c": 0.101}}}, "ground_state": {"method": "r²SCAN", "program": "dft", "energy_above_hull_meV_per_atom": 31, "magnetic_order": "none"}, "notes_on_the_results": {"notes": ["The zone's boundary is listed only where a wave doubles the cell. The softest mode there has 86% of its kinetic energy on Hg, and moves the atoms mostly perpendicular to c. Hg moves furthest."]}, "run_times": {"this_property": ["r²SCAN single point, 11 runs (8 atoms, 128 k-points): 14 to 26 s each on 4 vCPUs (AMD EPYC), summing to 3.7 min.", "r²SCAN single point, 24 runs (16 atoms, 64 k-points): 10 to 17 s each on 16 vCPUs (AMD EPYC), summing to 5.5 min.", "r²SCAN DFPT permittivity and Born charges with their ground state (8 atoms, 5×5×5 k-mesh, further k-points of its own for the field's response): 11 s on 16 vCPUs (AMD EPYC).", "phonopy, phonon spectrum and thermal properties from given force constants (8 atoms): 2 s on 4 vCPUs (AMD EPYC).", "phonopy, phonon density of states from given force constants (8 atoms): 2 s on 4 vCPUs (AMD EPYC).", "phonopy, phonon dispersion from given force constants (8 atoms): 2 s on 4 vCPUs (AMD EPYC).", "Together these used 1.8 vCPU-hours."]}}